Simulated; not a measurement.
{"formula": "C28H26Cl6N4Pt", "space_group": "P-1", "property": "band gap", "method": {"name": "HSE06, without phonons or spin–orbit coupling, but for the values that name the coupling", "program": "dft", "known_error": ""}, "notes": ["If this gap lies between the filled and the empty d levels of Pt, excitations within that shell can absorb light far below it.", "The change that spin–orbit coupling makes to the gap is from HSE06 made self-consistent with it.", "Coordinates of k are in the reciprocal axes of the conventional cell."], "values": {"band_gap_eV": 3.21, "gap_type": "direct", "valence_top_at": "zone-boundary point k = (0, 0.5, 0.5)", "conduction_bottom_at": "zone-boundary point k = (0, 0.5, 0.5)", "least_direct_gap_eV": 3.21, "band_gap_with_spin_orbit_eV": 3.23, "least_direct_gap_with_spin_orbit_eV": 3.23}, "structure": {"cell": {"a": 8.898, "b": 9.166, "c": 9.976, "alpha": 78.15, "beta": 65.03, "gamma": 77.08}, "sites": [["N", "2i", 0.2754, 0.3144, 0.4373], ["N", "2i", 0.3406, 0.3578, 0.667], ["H", "2i", 0.0926, 0.6508, 0.2135], ["H", "2i", 0.1017, 0.8253, 0.3744], ["H", "2i", 0.1465, 0.3876, 0.1556], ["H", "2i", 0.1807, 0.8606, 0.5764], ["H", "2i", 0.2666, 0.0546, 0.3909], ["H", "2i", 0.1992, 0.1154, 0.2396], ["H", "2i", 0.3082, 0.7479, 0.7636], ["H", "2i", 0.3382, 0.2549, 0.6437], ["H", "2i", 0.3888, 0.1308, 0.8526], ["H", "2i", 0.4099, 0.1109, 0.211], ["H", "2i", 0.4122, 0.5183, 0.8995], ["H", "2i", 0.4179, 0.8032, 0.2038], ["H", "2i", 0.4177, 0.2362, 0.9675], ["Pt", "1a", 0, 0, 0], ["C", "2i", 0.144, 0.5573, 0.2759], ["C", "2i", 0.1556, 0.7304, 0.4338], ["C", "2i", 0.1752, 0.4123, 0.2433], ["C", "2i", 0.1806, 0.5842, 0.3924], ["C", "2i", 0.1996, 0.7503, 0.5434], ["C", "2i", 0.2418, 0.2917, 0.3266], ["C", "2i", 0.2457, 0.4564, 0.4692], ["C", "2i", 0.2794, 0.134, 0.2905], ["C", "2i", 0.2676, 0.6246, 0.6222], ["C", "2i", 0.2848, 0.4795, 0.5873], ["C", "2i", 0.3171, 0.6372, 0.7359], ["C", "2i", 0.3753, 0.5098, 0.8112], ["C", "2i", 0.385, 0.3664, 0.7772], ["C", "2i", 0.4459, 0.2242, 0.8527], ["Cl", "2i", 0.0319, 0.2356, 0.0303], ["Cl", "2i", 0.1461, 0.0581, 0.7434], ["Cl", "2i", 0.2527, 0.8895, 0.0217]], "relaxed_in": "r²SCAN+rVV10", "starting_structure": "a measured one from the Crystallography Open Database"}, "ground_state": {"method": "r²SCAN+rVV10", "program": "dft", "energy_above_hull_meV_per_atom": 183, "band_gap_eV": 2.45, "band_gap_with_spin_orbit_eV": 2.4, "magnetic_order": "none"}, "run_times": {"this_property": ["HSE06 single point with band energies, 2 runs (65 atoms): 41 s (8 k-points, bands at 2 k-points) and 52 s (12 k-points, bands at 7 k-points) on 32 vCPUs (Intel Xeon).", "HSE06+SOC single point with band energies (65 atoms, 8 k-points, bands at 2 k-points): 5.3 min on 32 vCPUs (Intel Xeon).", "Together these used 3.6 vCPU-hours."]}}